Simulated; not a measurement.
{"formula": "Cu3MgV4O14", "space_group": "P1", "property": "surface energy and band edges", "of": {"face": "(0 1 -1)", "terminations": ["3 O, with Cu at 0.10 Å and O at 0.53 Å beneath it as cut", "3 O, with Cu at 0.11 Å and CuO at 0.57 Å beneath it as cut"]}, "method": {"name": "r²SCAN on a slab", "program": "dft"}, "notes": ["The cut breaks 9.1 Cu–O (1.93 to 2.32 Å) and 1.8 Mg–O (2.04 Å) bonds per nm², for the two new faces together.", "The slab's two sides differ, so its energy and stress are their means, and any pair of numbers is in the order of the terminations.", "The slab is bare and stoichiometric. A learned potential (PET-OMat) chose its cut.", "The remaining notes are on the crystal's structure and ground state.", "r²SCAN can choose the wrong magnetic order, or give one to a crystal that really has none."], "caution": "Some of these results are doubtful; see the notes after them.", "structure": {"cell": {"a": 5.527, "b": 5.597, "c": 10.099, "alpha": 104.09, "beta": 103.53, "gamma": 92.44}, "sites": [["Cu", "1a", 0, 0, 0], ["Cu", "1a", 0.15, 0.8525, 0.5014], ["Cu", "1a", 0.6239, 0.6094, 0.5285], ["Mg", "1a", 0.7969, 0.4965, 0.0368], ["V", "1a", 0.3793, 0.7779, 0.225], ["V", "1a", 0.3805, 0.6789, 0.7998], ["V", "1a", 0.8403, 0.2293, 0.3022], ["V", "1a", 0.9393, 0.2286, 0.7272], ["O", "1a", 0.0335, 0.0627, 0.3846], ["O", "1a", 0.0856, 0.7641, 0.1162], ["O", "1a", 0.1998, 0.8654, 0.8763], ["O", "1a", 0.2519, 0.3666, 0.7684], ["O", "1a", 0.3759, 0.7174, 0.3856], ["O", "1a", 0.3906, 0.7378, 0.6382], ["O", "1a", 0.5308, 0.077, 0.2566], ["O", "1a", 0.5354, 0.5737, 0.1427], ["O", "1a", 0.6651, 0.7148, 0.9097], ["O", "1a", 0.7506, 0.4035, 0.6487], ["O", "1a", 0.8476, 0.5146, 0.4099], ["O", "1a", 0.8651, 0.2198, 0.8845], ["O", "1a", 0.9222, 0.2493, 0.1499], ["O", "1a", 0.9178, 0.9437, 0.6154]], "relaxed_in": "r²SCAN", "starting_structure": "a calculated one from the Materials Project", "slab": {"atoms": 66, "thickness_A": 16.0, "surface_cell": {"a": 5.53, "b": 10.29, "gamma": 75.4}}}, "values": {"mean_surface_energy_J_per_m2": null, "ionisation_energy_eV": null, "electron_affinity_eV": null}, "ground_state": {"method": "r²SCAN", "program": "dft", "energy_above_hull_meV_per_atom": 4, "magnetic_order": "ferrimagnetic"}, "notes_on_the_results": {"notes": ["As cut, the slab has an electric field inside, from a polar cut or from charge that passes between its sides, and it wasn't relaxed. Another termination of this face needn't have one. Such a field tilts a slab's levels, and makes its energy depend on its thickness. So its figures are unreliable, and none is given as a value.", "The remaining notes are on the crystal's structure and ground state.", "Without a U, the gap in r²SCAN of a compound with moments on an open d shell can be several times too narrow."], "on_the_method": {"known_error": "None applies, since it gives no value."}}, "run_times": {"this_property": ["The learned potential PET-OMat, first guess at the structure, which DFT may not use (22 atoms): 17 s on 4 vCPUs (AMD EPYC).", "The learned potential PET-OMat, screening and relaxations of candidate slabs, 4 runs (at most 96 atoms): from 2.3 min (1 face) to 10 min (16 faces) on 16 vCPUs, summing to 20 min.", "r²SCAN single point, 20 runs (spin-polarised): from 18 s (44 atoms, 6 k-points, cell with vacuum) to 17 min (66 atoms, 60 k-points, cell with vacuum) on 16 vCPUs, summing to 66 min.", "r²SCAN relaxation in a fixed cell, 4 runs (spin-polarised, cell with vacuum): from 64 s (44 atoms, 9 k-points, 6 steps) to 6.1 min (66 atoms, 12 k-points, 8 steps) on 16 vCPUs (Intel Xeon), summing to 13 min.", "r²SCAN single point with band energies, 3 runs (spin-polarised): from 21 s (22 atoms, 32 k-points, bands at 1 k-point) to 9.2 min (66 atoms, 36 k-points, bands at 38 k-points, cell with vacuum) on 16 vCPUs (Intel Xeon), summing to 17 min.", "HSE06 single point with band energies (22 atoms, 32 k-points, bands at 3 k-points, spin-polarised): 2.0 min on 16 vCPUs (AMD EPYC).", "HSE06 single point, 2 runs (44 atoms, spin-polarised, cell with vacuum): 4.0 min (9 k-points) and 5.5 min (6 k-points) on 16 vCPUs (Intel Xeon).", "Together these used 34 vCPU-hours.", "These runs were for 4 cuts of its faces together."]}}